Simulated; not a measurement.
{"film": "amorphous In–Ga–Zn oxide (In:Ga:Zn = 1:3:2)", "defect": "one or two trapped holes", "series": "Trapped holes in amorphous In–Ga–Zn oxide (In:Ga:Zn = 1:3:2), from site to site", "method": "Plane-wave PAW DFT in our DFT code, at the one k-point (¼, ¼, ¼) and at the film's own fixed lattice. r²SCAN found the structures, with the middle of a smooth cutoff at 330 eV in the searches and then at 540 eV. HSE06, DD-PBE0 and HISS are single points at those structures, at 510 eV. DD-PBE0 has 1/ε∞ = 0.294 of exact exchange, by the film's calculated ε∞, and HISS is a double range-separated hybrid. An even number of electrons was relaxed without spin, and then tested for a lower magnetic state in r²SCAN, but not in the hybrids. \"HSE06, relaxed\" is no single point, but has each structure converged again in HSE06. At each charge DFT relaxed starting structures about the site. Where a first round of those gave a form of the wanted sort, with an even number of electrons, a learned potential proposed more. The lowest form of that sort was taken, which needn't be the lowest in the cell. Where hops were searched, it then settled, step by step, into any lower minimum that it reaches with its charge kept, either over less than 0.2 eV or, if that minimum is no hop away, by a way no higher than its lowest hop. The film wasn't annealed about it. No atom comes or goes, and charge 0 is the perfect film. At +2 two O are bonded, as a peroxide. The first starts lay within about 3.5 Å of the chosen O, and were followed wherever they relaxed to. At +1 one hole is trapped, within 4.2 Å of the chosen O, and may lie on other atoms. A single hole counts as trapped if two atoms have at least 0.45 of its spin in r²SCAN, by Hirshfeld's moments. r²SCAN tends to spread a hole, and to distort the film too little about it. It may find none where a hybrid would, and the hybrids' single points may bind one too weakly. That, or a missed form, would make the correlation energy U too low. So a hole was also relaxed in HSE06 directly, with the metals pushed back from one O near the defect, and the spin set there. It began from r²SCAN's lowest minimum, or from the form with no hole, and r²SCAN's starts may include its result. In \"HSE06, relaxed\", levels and comparisons between sites take the lower of the two forms, unless that hole went over 4.2 Å away. Where it's over 0.1 eV the lower, those comparisons leave out the other methods' values that involve this charge, as a film's means always do. They leave out those values in every method where HSE06's hole didn't stay at the defect, and r²SCAN's lies over 0.2 eV above one that spread or went elsewhere. A formation energy has the Fermi level at the same method's conduction edge and has Kumagai and Oba's correction for a charge's images. A level (q/q′) is the Fermi level at which those charges' lowest forms tie. Unless they say otherwise, levels are counted from the same method's conduction edge in the perfect cell, with its atoms at rest, so a positive one is in the band. The valence edge is that cell's highest filled level, and a level under it means that the holes would rather be in the band. Two charges' forms may lie at different places, and what is calculated from both then includes the energy of that move. The edges are from a 2×2×2 mesh through Γ. Electrons that spread over more than a quarter of the atoms are the band's, and give no value. Atoms' charges and spins, lengths and harmonic wavenumbers are r²SCAN's, the last with all but the defect's own atoms held. A free energy adds the ideal gases, those atoms' modes and an O₂'s spin states, less the chosen O's three modes for each O of the film that those atoms include or replace, and no other change in the film's vibrations or edges. To see whether the glass itself had relaxed, each of r²SCAN's forms was undone and relaxed, which can miss a gain. A form one hop away wasn't, and may include one. It's the end of a hop that was recorded, and others may end lower. In, Ga and Zn count as bonded to O, F or N within 2.65, 2.35 and 2.5 Å, and to Cl within 0.35 more. Two anions are bonded within 2.1 Å, or 2.3 with Cl. A metal's count of O leaves out an added O₂. Its bond to O is broken or made if it passes that length by 0.15 Å on both sides. Coordinates are in Å from the middle of the defect's anions, or from the O that has most of a lone hole, as are a form's distances to the chosen site and to other forms. The film's change leaves out any atom that is added or taken out, with its bonds.", "film's_making": "The film is modelled by 8 cubic, periodic and stoichiometric cells of 168 atoms, with no surface and no hydrogen of their own. A learned potential cooled each from a melt, at 10 K/ps from 1,900 to 700 K, at no pressure. r²SCAN relaxed the cells to zero pressure, though a cube keeps a shear stress of about 1 GPa, and aged them: it put a vacancy (neutral, and +2) or a proton at each O, or a hydride beside each metal atom, relaxed, undid that and relaxed again, and kept any form that was over 0.04 eV lower with no O–O or metal–metal bond. A wider search can still find lower ones. A sputtered or ALD film isn't made so, and its structure may differ.", "known_errors": "At 30 sites of ten such defects in three compositions, r²SCAN's search was repeated with up to twice the starts and other random shakes. Of their 55 forms, 51 kept their energy within 0.05 eV. The other four differed by 0.3 to 0.5 eV (20 to 35% of r²SCAN's mean gap), two each way, so a search can miss a lower form. In cells four times as large, relaxed again in r²SCAN at the lower cutoff and with no new search, 55 formation energies moved by 0.13 eV, and 39 levels by 0.12 (root mean squares; both about 9% of that gap). Those of charged added O, of two holes and of two trapped electrons moved by up to 0.5. One lone hole spread further there. At the same structures, 16 r²SCAN levels differed in VASP by 0.04 eV, and 47 formation energies by 0.08 (root mean squares; 3 and 6% of that gap). From each method's conduction edge, 27 two-electron levels of added O, and of N, F or Cl in an O's place, lay on average 0.60 eV higher in r²SCAN than in the RPA with G₀W₀'s edge, and 0.42 higher in HSE06 (20 and 14% of G₀W₀'s gap). DD-PBE0's and HISS's differed from the RPA's by 2 and 4% of it (root mean squares).", "lab_check": "No energy or level of this defect in an amorphous film was compared with a measurement, so those and their trends with composition are unchecked. We found no sound measured energy of a peroxide of In, Ga or Zn. In crystals, the enthalpies of making Li₂O₂, SrO₂ and BaO₂ from their metals' oxides and O₂ were compared with measured ones, at 298 K and with r²SCAN's harmonic modes. HSE06's were too high by 0.29 eV for each added O (a root mean square; 49% of their size), which misses our bar of 0.2 eV, DD-PBE0's by 49%, HISS's by 41% and r²SCAN's by 27%. HSE06's changes between metals were off by 17% of the measured changes, within our bar of 50%. In crystalline β-Ga₂O₃ a spin resonance is put down to a hole that traps itself on one O, though that is disputed. r²SCAN's search found none there, which is a miss. HSE06's direct relaxation was added after that, and so doesn't count, but traps one, with its level 0.14 eV (3% of the gap) over the valence edge. HSE06's gap of amorphous InGaZnO₄ is 21% under measured ones, and DD-PBE0's and HISS's are 8 to 9% over.", "cell": {"atoms": "In12 Ga36 Zn24 O96", "side_Å": 12.92, "film's_density_g/cm³": 5.48}, "site": "cell 4, site 109, an O that was chosen for having the largest share of its cell's highest filled level in r²SCAN", "that_O_in_the_perfect_film": {"its_metals_(and_how_many_O_each_has)": "Ga at 1.82 Å (5 O), Zn at 1.91 Å (4 O), Zn at 2.07 Å (5 O)", "Bader_charge_e": -1.3, "electron's_potential_energy_over_the_mean_at_O_eV": 0.64, "atoms_within_3.5_Å_of_it_xyz": "O 0.00 0.00 0.00; Ga 0.63 -1.64 0.47; Zn 0.09 0.42 -1.86; Zn -1.87 -0.17 0.87; Zn 2.36 0.78 0.42; Zn -0.50 1.94 1.81; O -1.44 -2.13 1.05; O 2.57 -1.06 0.03; O -0.82 0.26 2.67; O 1.26 2.36 0.87; O -2.12 1.83 0.61; O 0.02 2.51 -1.68; O 0.78 -2.81 -0.96; O -0.82 -0.95 -2.90; O 1.20 -2.06 2.17; O 1.72 0.06 -2.93"}, "cell's_gap_eV": {"r²SCAN": 1.77, "HSE06": 2.94, "DD-PBE0": 4.08, "HISS": 3.84, "HSE06, relaxed": 2.99}, "calculated_static_permittivity_in_the_correction": 11.3, "charges": [{"charge": "+2", "starting_structures": "47, of which 3 shared their charge with a band, or had no bond to hold it", "it_is": "a peroxide ion", "bonds": ["O–O at 1.496 Å"], "its_anions": [{"atom": "O", "its_metals_(and_how_many_O_each_has)": "Zn at 1.94 Å (5 O), Zn at 2.00 Å (4 O)", "Bader_charge_e": -0.7}, {"atom": "O", "its_metals_(and_how_many_O_each_has)": "Ga at 1.87 Å (4 O), Zn at 2.03 Å (4 O)", "Bader_charge_e": -0.71}], "from_the_chosen_site_Å": 1.49, "film's_change": {"furthest_move": "O by 0.83 Å", "move_over_0.5_Å": "2 O and 1 Zn", "bonds_broken": "1 Ga–O and 2 Zn–O"}, "atoms_within_3.5_Å_xyz": "O 0.73 -0.13 -0.09; O -0.73 0.13 0.09; Ga -1.11 -1.51 0.91; Zn 1.44 1.42 0.84; Zn -1.30 0.81 -1.74; Zn 1.14 -1.70 -1.26; O -0.58 -2.52 -0.52; O 0.30 0.42 -2.80; O 0.01 -1.65 2.32; O -0.15 2.70 1.14; O 2.60 1.78 -0.80; Ga 1.97 1.14 -2.43; O 1.29 1.22 2.89; O -1.41 2.78 -1.42; O -2.24 -0.66 -2.52", "its_own_atoms'_wavenumbers_cm⁻¹": [846, 579, 548, 333, 260, 198], "formation_energy_eV": {"r²SCAN": 3.85, "HSE06": 4.24, "DD-PBE0": 5.2, "HISS": 5.05, "HSE06, relaxed": 4.27}, "of_which_the_images'_correction_in_r²SCAN_eV": 0.52}, {"charge": "+1", "starting_structures": "11, of which 8 spread the hole over many atoms", "atoms_with_at_least_0.1_of_the_hole's_spin": [{"atom": "O", "its_metals_(and_how_many_O_each_has)": "Zn at 1.89 Å (4 O), Zn at 1.90 Å (5 O), Zn at 1.98 Å (4 O)", "Bader_charge_e": -1.06, "spin": 0.38}, {"atom": "O", "its_metals_(and_how_many_O_each_has)": "Ga at 1.83 Å (4 O), Zn at 1.95 Å (4 O), Zn at 2.02 Å (5 O)", "Bader_charge_e": -1.19, "spin": 0.21, "from_the_first_Å": 2.64}, {"atom": "O", "its_metals_(and_how_many_O_each_has)": "Ga at 1.82 Å (4 O), Zn at 1.95 Å (4 O), Zn at 2.01 Å (4 O)", "Bader_charge_e": -1.24, "spin": 0.11, "from_the_first_Å": 2.6}], "from_the_chosen_site_Å": 3.05, "film's_change": {"furthest_move": "O by 0.44 Å", "bonds_broken": "1 Ga–O and 1 Zn–O"}, "atoms_within_3.5_Å_xyz": "O 0.00 0.00 0.00; Zn -0.15 -1.12 -1.51; Zn -0.62 1.73 0.47; Zn 1.50 -0.95 0.87; O 1.58 -1.89 -0.85; O -2.45 0.99 0.06; Ga -2.49 -0.76 0.59; O 0.96 2.45 -0.89; O -2.04 -1.81 -0.84; O -1.60 -1.04 2.16; O 2.43 0.64 1.54; O -0.19 1.76 2.54; Zn 2.62 1.80 0.00; Ga 0.50 1.80 -2.57; O -1.16 1.05 -2.90; O 1.56 0.36 -2.96; O 1.23 -2.06 2.47", "formation_energy_eV": {"r²SCAN": 1.88, "HSE06": 2.52, "DD-PBE0": 3.06, "HISS": 3.04, "HSE06, relaxed": 2.39}, "of_which_the_images'_correction_in_r²SCAN_eV": 0.12, "the_hole_as_it_relaxed_in_HSE06_directly,_with_that_method's_lengths_and_spins": {"atoms_with_at_least_0.1_of_the_hole's_spin": [{"atom": "O", "its_metals_(and_how_many_O_each_has)": "Zn at 1.95 Å (5 O), Zn at 1.97 Å (4 O), Zn at 2.06 Å (4 O)", "spin": 0.8}], "from_the_chosen_site_Å": 3.09, "from_the_other_charges'_forms_Å": {"+2": 1.7}, "film's_change": {"furthest_move": "O by 0.39 Å", "bonds_broken": "1 Ga–O"}, "formation_energy_eV": {"HSE06, relaxed": 2.39}}}], "between_the_charges'_forms_in_r²SCAN_Å": {"+2 and +1": 1.6}, "levels_from_the_conduction_edge_eV": {"(+2/0)": {"r²SCAN": -1.92, "HSE06": -2.12, "DD-PBE0": -2.6, "HISS": -2.53, "HSE06, relaxed": -2.14}, "(+2/+1)": {"r²SCAN": -1.96, "HSE06": -1.71, "DD-PBE0": -2.14, "HISS": -2.02, "HSE06, relaxed": -1.89}, "(+1/0)": {"r²SCAN": -1.88, "HSE06": -2.52, "DD-PBE0": -3.06, "HISS": -3.04, "HSE06, relaxed": -2.39}}, "those_levels_over_the_valence_edge_eV": {"(+2/0)": {"r²SCAN": -0.15, "HSE06": 0.83, "DD-PBE0": 1.48, "HISS": 1.31, "HSE06, relaxed": 0.85}, "(+2/+1)": {"r²SCAN": -0.19, "HSE06": 1.23, "DD-PBE0": 1.94, "HISS": 1.82, "HSE06, relaxed": 1.1}, "(+1/0)": {"r²SCAN": -0.11, "HSE06": 0.42, "DD-PBE0": 1.02, "HISS": 0.81, "HSE06, relaxed": 0.6}}, "correlation_energy_U,_the_second_electron's_level_less_the_first's_eV": {"r²SCAN": 0.08, "HSE06": -0.81, "DD-PBE0": -0.92, "HISS": -1.02, "HSE06, relaxed": -0.5}, "notes": ["In r²SCAN the level (+2/0) is under the valence edge, so that charge's holes would rather be in the band.", "In r²SCAN the level (+2/+1) is under the valence edge, so that charge's holes would rather be in the band.", "In r²SCAN the level (+1/0) is under the valence edge, so that charge's holes would rather be in the band."], "note_on_the_runs": "A run of rough relaxations has up to four, with the time of all and the steps of the longest.", "run_times": ["rough r²SCAN relaxations of a search, in our DFT code, 25 runs (168 atoms): 98 to 1,461 s each on 4 vCPUs (AMD EPYC, Intel Xeon).", "relaxations with a learned potential, and not DFT (168 atoms): 6 s on one shared H100.", "r²SCAN relaxation and single point, in our DFT code, 2 runs (168 atoms): 431 to 906 s each on 8 vCPUs (Intel Xeon).", "single points in HSE06, DD-PBE0, HISS, with the search for lower states, in our DFT code, 2 runs (168 atoms): 41 to 182 s each on one H100.", "HSE06 relaxation and single point, in our DFT code, 3 runs (168 atoms): 27 to 69 s each on one H100.", "r²SCAN force constants by finite differences, in our DFT code, 2 runs (168 atoms): 348 to 474 s each on 8 vCPUs (AMD EPYC, Intel Xeon).", "r²SCAN relaxation and single point, in our DFT code (168 atoms): 17 s on one H200.", "rough r²SCAN relaxations of a search, in our DFT code (168 atoms): 7 s on one H200.", "single points in HSE06, DD-PBE0, HISS, with the search for lower states, in our DFT code (168 atoms): 49 s on one H200.", "HSE06 relaxation and single point, in our DFT code (168 atoms): 21 s on one H200.", "single points in r²SCAN, HSE06, DD-PBE0, HISS, with the search for lower states, in our DFT code (168 atoms): 129 s on one H200.", "single points in HSE06, with the search for lower states, in our DFT code (168 atoms): 38 s on one H200."]}